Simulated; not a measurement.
{"formula": "Mg30SnVO32", "space_group": "P4/mmm", "property": "Bader charges", "method": {"name": "r²SCAN+U (U = 1 eV on V), with Bader's analysis of the density", "program": "our DFT code", "known_error": "In our tests on over 100 crystals, our DFT code's and VASP's mean charges of an element differed by 0.01 e in the median, and by about 0.3 e at most, in perchlorates, where our DFT code's match a calculation with all the electrons."}, "notes": ["Sites are numbered by element in the order of the structure's list, and are given only where an element's atoms differ by 0.05 e or more.", "A Bader charge is not an oxidation state: in a salt it's usually smaller, and in an alloy it also counts how the atoms share the space.", "Our own script averages the atoms' charges, and gives any maximum of the density on a bond between two like atoms of a non-metal or metalloid to those atoms.", "The values leave out spin–orbit coupling.", "The remaining notes are on the crystal's structure and ground state.", "In our tests on oxides, the gap in r²SCAN with a U missed measured ones by 0.5 eV on average, and was about as often too wide as too narrow.", "r²SCAN+U can choose the wrong magnetic order, or give one to a crystal that really has none."], "caution": "The crystal's structure or ground state is in some doubt; see the notes after the results.", "structure": {"cell": {"a": 8.505, "c": 8.501}, "sites": [["Mg", "1a", 0, 0, 0], ["Mg", "1c", 0.5, 0.5, 0], ["Mg", "2e", 0, 0.5, 0.5], ["Mg", "2f", 0, 0.5, 0], ["Mg", "4j", 0.2505, 0.2505, 0], ["Mg", "4k", 0.2539, 0.2539, 0.5], ["Mg", "8s", 0.2544, 0, 0.2456], ["Mg", "8t", 0.25, 0.5, 0.2491], ["Sn", "1b", 0, 0, 0.5], ["V", "1d", 0.5, 0.5, 0.5], ["O", "2g", 0, 0, 0.2293], ["O", "2h", 0.5, 0.5, 0.2453], ["O", "4i", 0, 0.5, 0.246], ["O", "4l", 0.2533, 0, 0], ["O", "4m", 0.2703, 0, 0.5], ["O", "4n", 0.2507, 0.5, 0], ["O", "4o", 0.2484, 0.5, 0.5], ["O", "8r", 0.2499, 0.2499, 0.2504]], "relaxed_in": "r²SCAN+U (U = 1 eV on V)", "starting_structure": "a calculated one from the Materials Project"}, "values": {"mean_charges_e": {"Mg": 1.74, "Sn": 1.36, "V": 1.44, "O": -1.72}, "charges_of_unlike_sites_e": {"O1": -1.68, "O2": -1.7, "O3": -1.74, "O4": -1.74, "O5": -1.68, "O6": -1.74, "O7": -1.7, "O8": -1.75}, "mean_basin_volumes_Å3": {"Mg": 4.5, "Sn": 14.8, "V": 9.5, "O": 14.2}}, "ground_state": {"method": "r²SCAN+U", "program": "our DFT code", "energy_above_hull_meV_per_atom": 76, "magnetic_order": "ferromagnetic", "kind_of_order_is_decided_in_this_method": false}, "notes_on_the_results": {"notes": ["The remaining notes are on the crystal's structure and ground state.", "The magnetic order is undecided, since the lowest states are too close to rank with confidence. The spins lie 8.5 Å or more apart and hardly couple, so they would be paramagnetic at all but the lowest temperatures.", "The gap depends on the order: in r²SCAN+U and on the same k-points, another state, with opposed spins and no net moment, has a gap that is 0.07 eV wider."]}, "run_times": {"this_property": ["Our DFT code, r²SCAN+U single point with Bader charges (64 atoms, 54 k-points, spin-polarised): 93 s on 16 vCPUs (Intel Xeon)."]}}